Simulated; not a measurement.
{"formula": "Fr2NpO2Br4", "space_group": "P2_1/c", "property": "effective masses", "method": {"name": "r²SCAN+rVV10 without spin–orbit coupling or phonons, as the bare bands' conductivity masses, averaged over each edge's carriers at 300 K", "program": "The DFT code and BoltzTraP2 26.3.1"}, "notes": ["A carrier's mass is the harmonic mean over directions.", "The distance to the next band is the least at one k-point, among the states within 0.1 eV of the edge.", "The moments are held in their order, which a real crystal may have lost at 300 K. Another order, even of nearly the same energy, can halve or double a heavy mass.", "Values are capped at 50 mₑ. A heavier mass is only rough, and the interpolation's noise can make it far too light.", "In reality an actinide's 5f bands are much changed by spin–orbit coupling and by correlation, which are left out, so the figures for any edge that is made of them are only a rough guide.", "Coordinates of k are in the reciprocal axes of the conventional cell.", "The remaining notes are on the crystal's structure and ground state.", "Nearly all the compounds of Fr from which the hull is built are copies of like elements' compounds, so a missing competing phase is likelier than usual.", "A partly filled 5f shell has several states in r²SCAN, and a calculation can end in one that is up to 0.1 eV per atom above the lowest, with another gap and another ranking of the magnetic orders.", "The ground state's moments on neptunium are the spins alone, without the orbital moments that spin–orbit coupling brings. The real moments on neptunium, and their order, may be quite different, or they may vanish.", "r²SCAN puts the filled 5f levels of neptunium too high and the empty ones too low, so the real gap may be much wider than r²SCAN's, as it was by 1.5 to 2 eV in our tests of three dioxides.", "With spin–orbit coupling a gap in r²SCAN+rVV10 is usually too narrow, so it needn't be nearer the real one than the gap without.", "r²SCAN+rVV10 can choose the wrong magnetic order, or give one to a crystal that really has none."], "caution": "Some of these results are doubtful; see the notes after them.", "values": {"electron_mass_mₑ": "over 50", "electron_masses_by_direction_mₑ": {"at 3° from [101]": "over 50", "at 21° from [10−1]": "over 50", "along b": "over 50"}, "electron_density_of_states_mass_mₑ": 26, "effective_density_of_conduction_states_at_300_K_per_cm3": 3.4e+21, "conduction_bottom_at": "zone-boundary point k = (0, 0.5, 0.5)", "distance_to_the_next_conduction_band_of_its_spin_eV": 0.0, "hole_mass_mₑ": "over 50", "hole_masses_by_direction_mₑ": {"along b": "over 50", "at 3° from a": "over 50", "at 3° from the normal to the ab plane": "over 50"}, "hole_density_of_states_mass_mₑ": 25, "effective_density_of_valence_states_at_300_K_per_cm3": 3.2e+21, "valence_top_at": "zone-boundary point k = (0.5, 0, 0)", "distance_to_the_next_valence_band_of_its_spin_eV": 0.35}, "structure": {"cell": {"a": 6.491, "b": 9.702, "c": 9.958, "beta": 104.33}, "sites": [["Fr", "4e", 0.3271, 0.1153, 0.6627], ["Np", "2a", 0, 0, 0], ["O", "4e", 0.2061, 0.1006, 0.9645], ["Br", "4e", 0.1521, 0.0592, 0.2828], ["Br", "4e", 0.2558, 0.7362, 0.5256]], "relaxed_in": "r²SCAN+rVV10", "starting_structure": "a guess, made by putting other elements into another crystal's structure, with its cell estimated from like compounds, by learned potentials and a fit to DFT's volumes"}, "ground_state": {"method": "r²SCAN+rVV10", "program": "dft", "energy_above_hull_meV_per_atom": 0, "magnetic_order": "antiferromagnetic", "kind_of_order_is_decided_in_this_method": false}, "notes_on_the_results": {"notes": ["Electrons, whose edge lies at the zone-boundary point k = (0, 0.5, 0.5): 87 mₑ at 3° from [101], 420 at 21° from [10−1] and 570 along b, with a harmonic mean of 190. Their density-of-states mass, with all bands and valleys, is 26.3 mₑ. At the edge's own wavevector, the next band of its spin lies 0.01 eV higher. Among the states within 0.1 eV of the edge, that vertical distance falls to zero.", "The valence band comes within 0.02 eV of its top at the zone-boundary point k = (0, 0.5, 0.5) too.", "Holes, whose edge lies at the zone-boundary point k = (0.5, 0, 0): 40000 mₑ along b, 60000 at 3° from a and over 100000 at 3° from the normal to the ab plane, with a harmonic mean of 65000. Their band comes within 0.02 eV of that edge at the zone-boundary point k = (0, 0.5, 0.5), where the gap counts as direct. Their density-of-states mass, with all bands and valleys, is 25.4 mₑ. At the edge's own wavevector, the next band of its spin lies 0.35 eV lower. Among the states within 0.1 eV of the edge, that vertical distance is no smaller.", "HSE06 puts a band edge in another valley, so the masses may differ from these.", "The gap of these bands, 1.38 eV, is well under HSE06's, 2.76, so their edges may be other states than the real ones, or have other shapes.", "The remaining notes are on the crystal's structure and ground state.", "The magnetic order is undecided, since the lowest states are too close to rank with confidence."], "on_the_method": {"known_error": "We have no test on magnets or on bands as narrow as its electrons' and holes', whose masses depend strongly on the functional, and whose real carriers often hop as small polarons."}}, "run_times": {"this_property": ["r²SCAN+rVV10 single point with band energies, 5 runs (18 atoms, 60 k-points, spin-polarised): from 99 s (bands at 1 k-point) to 13 min (bands at 320 k-points) on 16 vCPUs (Intel Xeon), summing to 30 min.", "BoltzTraP2, band interpolation and Boltzmann transport (18 atoms, 16 bands, 55 irreducible k-points): 6 s on 4 vCPUs (AMD EPYC).", "Together these used 8.1 vCPU-hours."]}}